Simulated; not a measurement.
{"formula": "SrPtAs", "space_group": "P6_3/mmc", "property": "Raman spectrum", "method": {"name": "harmonic modes at Γ, from force constants by perturbation theory in r²SCAN", "program": "The DFT code, with our own scripts for the modes and their symmetries", "known_error": "In our tests on 8 metals, half of 23 measured Raman lines were met within 2.1%, but three were 13 to 15% off."}, "notes": ["Only a few kinds of bond are examined in naming a mode's motion, so it may also stretch others.", "The lines' areas aren't calculated.", "The k-points can move a metal's low modes far: in our tests a denser mesh raised one by half in one metal, and made a large imaginary one real in another.", "The values leave out spin–orbit coupling.", "The remaining notes are on the crystal's structure and ground state.", "A real form can lie above another if it is made at high pressure or temperature. DFT can also misrank two forms, as r²SCAN puts rutile above anatase, and hcp Co above bcc."], "caution": "Some of these results are doubtful; see the notes after them.", "structure": {"cell": {"a": 4.264, "c": 9.022}, "sites": [["Sr", "2a", 0, 0, 0], ["Pt", "2c", "1/3", "2/3", 0.25], ["As", "2d", "1/3", "2/3", 0.75]], "relaxed_in": "r²SCAN", "starting_structure": "a calculated one from the Materials Project"}, "values": {"lines_allowed_by_symmetry": 2, "strongest_line_cm-1": null, "strongest_line_percent_of_area": null, "strongest_line_efficiency_1e-9_per_cm_per_sr": null, "total_efficiency_1e-9_per_cm_per_sr": null, "lines": [{"frequency_cm-1": 52, "symmetry": "E2g", "kinetic_energy_and_motion": "Pt 76%, As 24%"}, {"frequency_cm-1": 208, "symmetry": "E2g", "kinetic_energy_and_motion": "As 76%, Pt 24%; stretches Pt–As"}], "optical_modes_by_where_symmetry_allows_them": {"Raman": "2E2g", "infrared": "2A2u + 2E1u", "neither Raman nor infrared": "2B1g + B2u + E2u"}}, "ground_state": {"method": "r²SCAN", "program": "dft", "energy_above_hull_meV_per_atom": 15, "magnetic_order": "none"}, "notes_on_the_results": {"notes": ["In r²SCAN the crystal has no gap, so any laser would be in resonance.", "A separate calculation of its harmonic spectrum, by frozen waves, found no imaginary mode at its own wavevectors.", "The remaining notes are on the crystal's structure and ground state.", "The crystal lies 15 meV per atom above another structure of this formula, one from Alexandria in space group I4_1md."]}, "run_times": {"this_property": ["r²SCAN DFPT Γ-point phonons with their ground state (6 atoms, 864 k-points): 2.6 min on 16 vCPUs (Intel Xeon)."]}}